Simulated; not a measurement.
{"formula": "BiP2O6", "space_group": "Cmcm", "property": "orbital make-up of the electronic states", "method": {"name": "r²SCAN, with Löwdin's projections of the states", "program": "our DFT code", "known_error": "In our tests on 61 crystals, our DFT code and VASP agreed within 0.05 eV on a centre and 1 point on a share nine times in ten, but another choice of orbitals often changes a share by 10 to 60% of itself, and typically moves a centre by 0.1 eV, or by 0.3 for an early metal's d and 0.7 for a metal's p."}, "notes": ["Our DFT code projects the states on free atoms' orbitals, made orthogonal by Löwdin's method, and our own script averages over energy, so counts and shares are approximate.", "A shell's centre is the mean energy of the middle 80% of its filled states, over all its element's atoms, and its marks are the means around their 10% and 90% points. Its count includes its share of the bonds, so a formally empty shell has one too.", "Energies are from the Fermi level, and states are counted down to −12 eV, or −17 for Bi 6s. A shell may have gaps between its marks, so its centre is a mean and needn't be a level. Weight in a distant band can pull a mark far out, and the centre too.", "Densities of states are of both spins, and are converged to about 5%, except beside narrow peaks and in dips. Those at the Fermi level are averaged over about 0.1 eV, so beside a steep edge they take in its tail.", "The rest of the states lies in shells that aren't named, such as most elements' outer s, or in no orbital, as between the atoms.", "These states are calculated without spin–orbit coupling, which would split Bi 6p."], "caution": "Some of these results are doubtful; see the notes after them.", "values": {"filled_shells": {"Bi 6s": {"electrons_per_atom": 1.8, "centre_eV": -10.3, "lower_mark_eV": -12.9, "upper_mark_eV": -4.5}, "Bi 6p": {"electrons_per_atom": 1.7, "centre_eV": -4.28, "lower_mark_eV": -9.0, "upper_mark_eV": -0.5}, "P 3p": {"electrons_per_atom": 1.0, "centre_eV": -7.65, "lower_mark_eV": -10.9, "upper_mark_eV": -4.3}, "O 2p": {"electrons_per_atom": 4.8, "centre_eV": -5.26, "lower_mark_eV": -8.8, "upper_mark_eV": -3.2}}, "states_at_the_fermi_level_per_eV_per_atom": 0.05, "mean_states_per_eV_per_atom_in_ranges_from_the_fermi_level": {"−1.5 to 0 eV": 0.074, "−0.3 to 0 eV": 0.052, "0 to 0.3 eV": 0.043, "0 to 1.5 eV": 0.039}, "shares_at_the_fermi_level_percent": {"Bi 6p": 68, "O 2p": 14, "Bi 6s": 7, "P 3p": 2, "the rest": 9}, "states_at_the_fermi_level_per_eV_per_atom_of_its_element": {"Bi 6s": 0.032, "Bi 6p": 0.3, "P 3p": 0.003, "O 2p": 0.011}}, "structure": {"cell": {"a": 11.295, "b": 9.226, "c": 5.028}, "sites": [["Bi", "4c", 0, 0.0946, 0.25], ["P", "8g", 0.201, 0.4147, 0.25], ["O", "8e", 0.354, 0, 0], ["O", "8g", 0.1478, 0.2669, 0.25], ["O", "8g", 0.1677, 0.9247, 0.25]], "relaxed_in": "r²SCAN", "starting_structure": "a calculated one from the Alexandria database"}, "ground_state": {"method": "r²SCAN", "program": "our DFT code", "energy_above_hull_meV_per_atom": 106, "magnetic_order": "none"}, "notes_on_the_results": {"notes": ["What a shell has below the lowest energy that is counted, as in the 2s bands of N, O and F, is left out, so its count can be short. That limit may run through a band here, so the marks and centres of P 3p may depend on it.", "Averaged over about 0.1 eV, the curve that gives the ranges' means has 0.006 at its own Fermi level, so the figures at the Fermi level depend much on how the states are smeared and sampled.", "Within 1.5 eV of the Fermi level the density of states, per eV and atom and averaged over about 0.1 eV, is highest (0.18) at −1.10 eV. It stays above half of that from −1.28 to −0.88 eV. Unaveraged, it is under 0.002, as in a gap or a very light band, from about −2.58 to −1.37 eV.", "The remaining notes are on the crystal's structure and ground state.", "The ground state's bands, in r²SCAN, touch or overlap only slightly, and that functional can close a real gap."]}, "run_times": {"this_property": ["Our DFT code, r²SCAN single point with density of states (18 atoms, 175 k-points, 1,053-point k-mesh for the density of states): 21 s on 16 vCPUs (AMD EPYC)."]}}